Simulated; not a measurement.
{"formula": "MgCdSi2P4", "space_group": "I-4", "property": "point defect", "of": {"defect": "Al on Mg's site"}, "method": {"name": "r²SCAN supercell at one k-point, searched from several starting structures in PBEsol, corrected for its size, and set against HSE06's band edges", "program": "VASP 6.6.1, with our DFT code for the band edges and the permittivity, and pydefect 0.10.1 for the correction", "known_error": "Twenty donors' levels were 0.15 eV from measured ones on average, but the seven deeper than 0.1 eV were 0.4 off and the worst 1.4; formation energies were 0.5 eV off for Schottky and Frenkel pairs, nearly all in halides, and a like calculation of neutral oxygen vacancies was 0.8 eV off."}, "notes": ["Charges from +1 to −1 were calculated, in a supercell of 48 atoms whose images lie 10.4 Å apart. There, at one mean-value k-point, away from Γ, VASP relaxed eight defect structures with PBEsol, and then, with r²SCAN, the best at each charge that the defect held. A relaxation stops, often at its first step in the second functional, once it is predicted to gain under 4 meV more in the first or 8 meV in the second, and that gain is counted. One that runs out of steps may have up to 50 meV left. The size correction (after Kumagai and Oba) uses a static permittivity of 10.9 to 11.1 by axis.", "Only the nearest neighbours are listed, so longer bonds may be left out.", "The remaining notes are on the crystal's structure and ground state.", "The gap in r²SCAN is typically 20 to 30% too narrow, by our tests."], "caution": "Some of these results are doubtful; see the notes after them.", "values": {"host_band_gap_eV": 2.11, "stable_charges": [1, 0], "transition_levels": [{"charges": "+1/0", "above_valence_band_eV": 2.07, "below_conduction_band_eV": 0.04, "kind": "shallow donor"}], "formation_energy_with_fermi_level_at_valence_band_top_eV": {"+1": -0.94, "0": 1.13}, "formation_energy_with_fermi_level_in_mid_gap_eV": 0.12, "growth_for_these_energies": {"favours_the_defect": "most", "chemical_potentials_from_elements_at_0_K_eV": {"Al": -1.13, "Mg": -1.4}, "in_equilibrium_with": ["solid CdSiP₂ from the Materials Project", "solid AlP from the Materials Project", "solid SiP from the Materials Project"]}}, "structure": {"cell": {"a": 5.702, "c": 10.355}, "sites": [["Mg", "2a", 0, 0, 0], ["Cd", "2c", 0, 0.5, 0.25], ["Si", "2b", 0, 0, 0.5], ["Si", "2d", 0, 0.5, 0.75], ["P", "8g", 0.2056, 0.253, 0.6231]], "relaxed_in": "r²SCAN", "starting_structure": "a calculated one from the Open Quantum Materials Database"}, "ground_state": {"method": "r²SCAN", "program": "our DFT code", "energy_above_hull_meV_per_atom": 0, "magnetic_order": "none"}, "notes_on_the_results": {"notes": ["Aligned by the mean electrostatic potential, HSE06's valence-band top lies 0.30 eV below r²SCAN's, and its conduction-band bottom 0.08 eV above r²SCAN's, whose gap is 1.73 eV with the supercell's settings. Unless it is said below, a deep level stays put while those edges move, so its depth changes by that edge's shift.", "The level (+1/0) is shallow: no deeper state of its electron was found by a search that began in PBEsol, and a hydrogen-like model with a calculated band mass of 0.4 free-electron masses binds it by roughly 0.044 eV.", "At a charge of +1, it has 4 P at 2.43 Å, where Mg had 4 P at 2.54 Å.", "At a charge of −1 the extra electrons spread widely from each of the search's usual starting structures that settled in PBEsol, whose conduction band lies too low. So four distorted starting structures were relaxed again at a k-point where that band lies 0.42 eV higher. The lowest structure that kept those electrons localised wasn't the best at that charge back at the usual k-point. A DX centre isn't ruled out.", "With the Fermi level at the valence-band top, the formation energy is 3.79 eV at a charge of −1. By these runs that charge is never stable, and in a larger cell the defect may not keep it.", "With the Fermi level less than 0.94 eV above the valence-band top its energy is below zero, so it would form until it had pushed the Fermi level back."]}, "run_times": {"this_property": ["Our DFT code, r²SCAN single point (8 atoms, 4×4×4 k-mesh): 4 s on 4 vCPUs (AMD EPYC 9R05).", "Our DFT code, HSE06 single point with band energies (8 atoms, 4×4×4 k-mesh, bands at 2 k-points): 31 s on 16 vCPUs (AMD EPYC).", "Our DFT code, r²SCAN single point with band energies (8 atoms, 5×5×5 k-mesh, bands at 4 k-points): 8 s on 4 vCPUs (Intel Xeon 6975P-C).", "Our DFT code, r²SCAN DFPT Γ-point phonons, permittivity and Born charges with their ground state (8 atoms, 5×5×5 k-mesh, further k-points of its own for the field's response): 2.2 min on 4 vCPUs (Intel Xeon Platinum 8488C).", "pydefect, finite-size charge corrections, 9 runs: 2 s each on 4 vCPUs, summing to 18 s.", "Its runs, timed or not, include those on the perfect crystal, and any on an element, but not those behind its hull of competing phases."]}}